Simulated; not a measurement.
{"formula": "BaYFeO4", "space_group": "Pnma", "property": "orbital make-up of the electronic states", "method": {"name": "r²SCAN+U (U = 2.5 eV on Fe), with Löwdin's projections of the states", "program": "our DFT code", "known_error": "In our tests on eleven compounds of Cr to Ni, VASP's U, which acts on other orbitals than our DFT code's, gave the d states 1 to 9 points more of the valence edge, in one made the lowest empty state another band's, and moved the d states' centre up by up to 0.4 eV and the anion's p down by up to 0.6 in the five where those were compared, while another choice of orbitals often changes a share by 10 to 60% of itself."}, "notes": ["Our DFT code projects the states on free atoms' orbitals, made orthogonal by Löwdin's method, and our own script averages over energy, so counts and shares are approximate.", "A shell's centre is the mean energy of the middle 80% of its filled states, over all its element's atoms, and its marks are the means around their 10% and 90% points. Its count includes its share of the bonds, so a formally empty shell has one too.", "What a shell has below the lowest energy that is counted, as in the 2s bands of N, O and F, is left out, so its count can be short.", "Energies are from the valence-band top, and states are counted down to −12 eV, or −17 for Ba 5p. A shell may have gaps between its marks, so its centre is a mean and needn't be a level. Weight in a distant band can pull a mark far out, and the centre too.", "The U lowers the filled states of the shell that it acts on and raises the empty ones, so these figures depend on its size.", "The shares of the highest filled and the lowest empty state are means over any states that are degenerate with them. Those within 0.3 eV can differ, since a flatter band nearby can outweigh that state.", "The rest of the states lies in shells that aren't named, such as most elements' outer s, or in no orbital, as between the atoms. Most metals' empty p shells aren't projected on, so their neighbours' counts and shares take in part of that weight.", "The empty d shell of Ba is projected on for the shares, and not for the counts.", "The d shells of Ba and Y are wide enough to take in part of the neighbours' states, so their weight in the filled states can be too high.", "These states are calculated without spin–orbit coupling, which would split Ba 5p.", "The remaining notes are on the crystal's structure and ground state.", "In our tests on oxides, the gap in r²SCAN with a U missed measured ones by 0.5 eV on average, and was about as often too wide as too narrow.", "r²SCAN+U can choose the wrong magnetic order, or give one to a crystal that really has none."], "values": {"filled_shells": {"Ba 5p": {"electrons_per_atom": 5.9, "centre_eV": -11.05, "lower_mark_eV": -11.3, "upper_mark_eV": -9.9}, "Y 4d": {"electrons_per_atom": 1.3, "centre_eV": -2.74, "lower_mark_eV": -4.9, "upper_mark_eV": -1.3}, "Fe 3d": {"electrons_per_atom": 5.7, "centre_eV": -5.44, "lower_mark_eV": -6.5, "upper_mark_eV": -1.6}, "O 2p": {"electrons_per_atom": 5.1, "centre_eV": -2.17, "lower_mark_eV": -4.4, "upper_mark_eV": -0.8}}, "shares_within_0.3_eV_of_the_valence_band_top_percent": {"O 2p": 79, "Fe 3d": 15, "Y 4d": 2, "Ba 5d": 1, "the rest": 4}, "shares_within_0.3_eV_of_the_conduction_band_bottom_percent": {"Fe 3d": 83, "O 2p": 10, "Y 4d": 3, "Ba 5d": 2, "the rest": 2}, "shares_of_the_highest_filled_state_percent": {"O 2p": 83, "Fe 3d": 13, "Y 4d": 1, "the rest": 3}, "shares_of_the_lowest_empty_state_percent": {"Fe 3d": 65, "O 2p": 13, "Y 4d": 12, "Ba 5d": 5, "the rest": 4}}, "structure": {"cell": {"a": 13.164, "b": 5.701, "c": 10.267}, "sites": [["Ba", "4c", 0.0856, 0.25, 0.1042], ["Ba", "4c", 0.2881, 0.25, 0.8264], ["Y", "4c", 0.0854, 0.25, 0.4856], ["Y", "4c", 0.3569, 0.25, 0.1903], ["Fe", "4c", 0.0309, 0.25, 0.7842], ["Fe", "4c", 0.3101, 0.25, 0.477], ["O", "4c", 0.2094, 0.25, 0.3177], ["O", "4c", 0.4126, 0.25, 0.6162], ["O", "8d", 0.0065, 0.0097, 0.6403], ["O", "8d", 0.1112, 0.0012, 0.8686], ["O", "8d", 0.2179, 0.0092, 0.5577]], "relaxed_in": "r²SCAN+U (U = 2.5 eV on Fe)", "starting_structure": "a measured one from the Crystallography Open Database"}, "ground_state": {"method": "r²SCAN+U", "program": "our DFT code", "energy_above_hull_meV_per_atom": 0, "magnetic_order": "ferrimagnetic"}, "notes_on_the_results": {"notes": ["The highest energy at which Ba 5p holds most of the states is −10.67 eV, and the next band begins 4.00 eV above that."]}, "run_times": {"this_property": ["Our DFT code, r²SCAN+U single point with density of states, 2 runs (56 atoms, 45 k-points, 300-point k-mesh for the density of states, spin-polarised): 7.4 to 8.2 min each on 16 vCPUs (AMD EPYC).", "Of these, the runs added for the analysis of the shells (methods run: r²SCAN+U) used 2.2 vCPU-hours.", "Of these, the runs added for the analysis of the band edges (methods run: r²SCAN+U) used 2.0 vCPU-hours.", "A calculation may also rest on runs that weren't added for it."]}}